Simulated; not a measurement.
{"formula": "KCu4AsS4", "space_group": "P2_1", "property": "the gap in a hybrid made for molecules, with unscreened exchange at long range", "method": {"name": "a long-range corrected hybrid, starting from the crystal as relaxed in r²SCAN", "program": "dft", "settings": {"hybrid": "CAM-B3LYP"}, "run_in": "CAM-B3LYP", "as_run": ["The DFT code calculated the crystal as relaxed in r²SCAN, with no atom moved, in CAM-B3LYP, which has 19% exact exchange at short range and 65% at long range, with parameters fitted to molecules."], "in_general": "CAM-B3LYP (Yanai et al., 2004) and LC-ωPBE (Vydrov and Scuseria, 2006) lack a crystal's screening. Spin–orbit coupling and zero-point motion are left out. Allowing for those, in our tests CAM-B3LYP's gaps were 1 to 3 eV too wide in semiconductors and main-group oxides, and LC-ωPBE's 4 to 5, reaching 5 and 7 with partly filled d shells. CAM-B3LYP was within about 1 eV in alkali halides and alkaline-earth fluorides. The DFT code gives the levels and the moments. Our own scripts find the band edges, taking levels between the k-mesh's points from a like hybrid of shorter range."}, "notes": ["The DFT code calculated the crystal as relaxed in r²SCAN, with no atom moved, in CAM-B3LYP, which has 19% exact exchange at short range and 65% at long range, with parameters fitted to molecules."], "values": {"band_gap_by_CAM-B3LYP_in_eV": 5.02}, "structure": {"cell": {"a": 6.498, "b": 6.388, "c": 9.571, "beta": 102.97}, "sites": [["K", "2a", 0.1749, 0, 0.1363], ["Cu", "2a", 0.1347, 0.4907, 0.3889], ["Cu", "2a", 0.2065, 0.143, 0.5462], ["Cu", "2a", 0.4242, 0.1156, 0.8739], ["Cu", "2a", 0.48, 0.8543, 0.514], ["As", "2a", 0.3014, 0.6392, 0.7474], ["S", "2a", 0.0375, 0.4421, 0.6017], ["S", "2a", 0.1138, 0.9059, 0.8082], ["S", "2a", 0.3438, 0.4379, 0.9481], ["S", "2a", 0.4391, 0.622, 0.341]], "relaxed_in": "r²SCAN", "starting_structure": "a measured one from the Crystallography Open Database"}, "notes_on_the_results": {"notes": ["Band gap (CAM-B3LYP): 5.02 eV, indirect, from a point near k = (0.15, 0, −0.1) to the zone-boundary point k = (0, 0, 0.5). The least direct gap is 5.07 eV, at the zone-boundary point k = (0, 0, 0.5). r²SCAN's own gap is 1.43 eV, and its least direct gap is 1.47 eV. Here k is in the reciprocal axes of the conventional cell."]}, "run_times": {"this_calculation": ["CAM-B3LYP single point (20 atoms, 48 k-points): 3.4 min on 32 vCPUs (AMD EPYC).", "The DFT code, double-range-separated hybrid single point with band energies (20 atoms, 48 k-points, bands at 7 k-points): 4.1 min on 32 vCPUs (AMD EPYC).", "Together these used 4.0 vCPU-hours."]}}